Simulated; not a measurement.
{"formula": "CdFePa2O8", "space_group": "I-4", "property": "magnetic ground state among collinear orders", "method": {"name": "r²SCAN", "program": "dft", "known_error": "On insulators without a U in our tests, it told rightly whether a magnet has a net moment or is an antiferromagnet in 124 of 135, missed measured ordered moments by 0.4 μB on average, and gave an order to 9 of 22 that really have none. Its competing phases and elements may have used any of our builds. Put on one zero, their energies agreed within 0.13 meV per atom in nine of ten, but about one magnetic run in fifty ended in another state."}, "notes": ["The moments are spins alone, and a site's is that within a sphere whose radius is about 0.4 of its atom's shortest bond.", "A label such as O1 counts that element's sites, in the structure's order.", "The values with spin–orbit coupling rest on a further run, with no atom moved and the spins started along c. All the others leave it out.", "Few compounds of Pa have been made, so a missing competing phase is likelier than usual.", "With spin–orbit coupling a gap in r²SCAN is usually too narrow, so it needn't be nearer the real one than the gap without."], "caution": "Some of these results are doubtful; see the notes after them.", "values": {"magnetic_order": "antiferromagnetic", "kind_of_order_is_decided_in_this_method": true, "net_moment_μB_per_formula_unit": 0.0, "site_moments_μB": {"Fe": [3.0, -3.0], "O1": [0.1, -0.1]}, "with_spin_orbit": {"sizes_of_spin_moments_μB": {"Fe": 3.0}}, "without_it_on_the_same_k_points": {"sizes_of_spin_moments_μB": {"Fe": 3.0}}, "list_of_orders": [{"order": "the ground state's order (spins opposed in half of the Fe–Fe pairs at 5.32 Å and half at 6.61 Å)", "energy_meV_per_magnetic_atom": -3.0}, {"order": "spins opposed in all of the Fe–Fe pairs at 5.32 Å and half at 6.61 Å", "energy_meV_per_magnetic_atom": -0.9}, {"order": "spins opposed in none of the Fe–Fe pairs at 5.32 Å and all at 6.61 Å", "energy_meV_per_magnetic_atom": -0.8}, {"order": "parallel spins", "energy_meV_per_magnetic_atom": 0}]}, "structure": {"cell": {"a": 5.32, "c": 10.865}, "sites": [["Cd", "2a", 0, 0, 0], ["Fe", "2c", 0, 0.5, 0.25], ["Pa", "2b", 0, 0, 0.5], ["Pa", "2d", 0, 0.5, 0.75], ["O", "8g", 0.1778, 0.2547, 0.325], ["O", "8g", 0.1843, 0.31, 0.588]], "relaxed_in": "r²SCAN", "starting_structure": "a calculated one from the Alexandria database"}, "ground_state": {"method": "r²SCAN", "program": "dft", "energy_above_hull_meV_per_atom": 91}, "notes_on_the_results": {"notes": ["By their coarse meshes of k-points, the list's energies can be several meV off.", "Spins are opposed in half of the Fe–Fe pairs at 5.32 Å and in half at 6.61 Å. The spins form alternating (101) layers, 4.8 Å apart.", "This is the lowest state found from five collinear starts. The list's distances and energies, per Fe, are from rougher runs with fewer k-points, on the structure relaxed from parallel spins. With the full k-points, and relaxed only where that promised a gain, this state lies 2.9 meV per Fe below parallel spins. Relaxing this order promised next to no gain, so its structure is the one to which the parallel start relaxed. The list leaves out the state without moments, which lies at +1567.", "Without a U, the gap in r²SCAN of a compound with moments on an open d shell can be several times too narrow."]}}